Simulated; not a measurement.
{"formula": "SnO", "space_group": "P4/nmm", "property": "a dopant's or impurity's charge states, levels and formation energy", "of": {"defect": "Nb on Sn's site"}, "series": ["Guests on Sn's site in SnO (P4/nmm)", "Nb on Sn's site in different crystals"], "results": {"r²SCAN+rVV10": {"method": {"name": "r²SCAN+rVV10 supercell at one k-point, searched from several starting structures in PBEsol, corrected for its size, and set against HSE06's band edges, with the energies of the states that are stable or nearly so from a larger supercell of 100 atoms at four k-points", "program": "VASP 6.6.1 for the supercells and the alignment of the band edges, and our DFT code for the host's permittivities, gap in HSE06 and competing phases, with our own scripts for the search, the relaxations and the size correction", "known_error": "As it's run here, against 33 measured levels of 4d and 5d metals on a site (21 in Si or Ge), this method was 0.18 eV off on average, or 14% of the gap (35% at worst), and mostly too high, where guessing mid-gap is 26% off. Any that it didn't find in the gap (5) count as at its edge. That passed our mark. For impurities of all sorts it missed our pass mark in Ge, since it lacked over a fifth of the levels and it often mistook the change from one guest to another: 29 levels were 24% of the gap off on average, and mostly too high. The tests of the method as it's run here weren't blind: the calculation, and our rules for which values count, were refined after results on those cases had been seen, though nothing was fitted to them. Formation energies were checked only for 8 interstitial 3d metals in Si, and were 0.43 eV (16%) from measured ones on average, and mostly too low.", "formation_energies": "They are VASP's, all raised by 0.03 eV, which is our DFT code's difference from it on single points at a charge of +2, each with its own elements. That is because VASP's PAW files here are lighter."}, "values": {"host_band_gap_in_HSE06_eV": 0.27, "stable_charges": [2, 1, 0], "transition_levels": [{"charges": "+2/+1", "above_valence_band_eV": 0.24, "below_conduction_band_eV": 0.03}, {"charges": "+1/0", "rests_on": "a hydrogen-like model with r²SCAN's band mass", "above_valence_band_eV": 0.26, "below_conduction_band_eV": 0.01, "kind": "shallow donor"}], "formation_energy_with_fermi_level_at_valence_band_top_eV": {"+2": 2.72, "+1": 2.96, "0": 3.22}, "formation_energy_with_fermi_level_in_mid_gap_eV": 2.99, "growth_for_these_energies": {"favours_the_defect": "most", "chemical_potentials_from_elements_at_0_K_eV": {"Nb": -3.07, "Sn": 0.0}, "in_equilibrium_with": ["the phases into which the crystal would decompose, in its place", "solid SnO₂ from the Materials Project", "solid SnNb₂O₆ from the Materials Project"]}, "unpaired_electrons": {"+2": 1, "+1": null}}, "bader_charges": {"method": "Bader's partition of r²SCAN+rVV10's density in our DFT code, on VASP's structures and spins, in units of e. They are usually much smaller than formal charges.", "by_the_cell's_charge": {"+2": {"guest": 2.17, "atom_that_it_replaces": 1.33, "nearest_neighbours": [{"element": "O", "count": 4, "mean_charge": -1.28, "in_the_perfect_crystal": -1.33}]}, "+1": {"guest": 1.92, "atom_that_it_replaces": 1.33, "nearest_neighbours": [{"element": "O", "count": 4, "mean_charge": -1.3, "in_the_perfect_crystal": -1.33}]}}}, "second_code": {"method": "Our DFT code repeated the stable states in r²SCAN+rVV10 as single points on VASP's structures and spins, with its own PAW files and its own energies of the elements. It then searched each for a lower electronic state, with the spin free and the atoms held. The structures, the band edges, any change in a larger supercell and any hydrogen-like estimate are taken from the first calculation, so those aren't checked.", "levels_above_valence_band": {"(+2/+1)": {"VASP_eV": 0.24, "dft_eV": 0.28, "difference_as_percent_of_the_gap": 13.2}}, "formation_energy_from_the_elements_in_mid_gap": {"VASP_eV": -0.11, "dft_eV": -0.08, "difference_as_percent": 27.1}, "search_by_charge": {"+2": "It found no state more than 0.05 eV lower.", "+1": "It found no state more than 0.05 eV lower."}}}, "HSE06": {"method": {"name": "HSE06 supercell at one k-point, with the atoms relaxed from where r²SCAN+rVV10 left them after a search in PBEsol, and corrected for its size, with r²SCAN+rVV10's changes of energy in a larger supercell of 100 atoms at four k-points", "program": "Our DFT code, after the semilocal runs in VASP 6.6.1, with our own scripts for the search, the relaxations and the size correction", "known_error": "As it's run here, against 33 measured levels of 4d and 5d metals on a site (21 in Si or Ge), this method was 0.12 eV off on average, or 10% of the gap (32% at worst), and mostly too high, where guessing mid-gap is 26% off. Any that it didn't find in the gap (6) count as at its edge. That passed our mark. For impurities of all sorts it missed our pass mark in Ge, since it lacked over a fifth of the levels and it often mistook the change from one guest to another: 30 levels were 24% of the gap off on average, and mostly too high. The tests of the method as it's run here weren't blind: the calculation, and our rules for which values count, were refined after results on those cases had been seen, though nothing was fitted to them."}, "values": {"host_band_gap_eV": 0.33, "stable_charges": [2, 1, 0], "transition_levels": [{"charges": "+2/+1", "above_valence_band_eV": 0.22, "below_conduction_band_eV": 0.11}, {"charges": "+1/0", "rests_on": "a hydrogen-like model with r²SCAN's band mass", "above_valence_band_eV": 0.32, "below_conduction_band_eV": 0.01, "kind": "shallow donor"}]}}, "DD-RSH-CAM": {"method": {"name": "DD-RSH-CAM supercell at one k-point, with the atoms relaxed from where r²SCAN+rVV10 left them after a search in PBEsol, and corrected for its size, with r²SCAN+rVV10's changes of energy in a larger supercell of 100 atoms at four k-points", "program": "Our DFT code, after the semilocal runs in VASP 6.6.1, with our own scripts for the search, the relaxations and the size correction", "known_error": "As it's run here, against 31 measured levels of 4d and 5d metals on a site (21 in Si or Ge), this method was 0.17 eV off on average, or 13% of the gap (32% at worst), and mostly too high, where guessing mid-gap is 25% off. Any that it didn't find in the gap (6) count as at its edge. That passed our mark. It gave no value for 2 more. For impurities of all sorts it missed our pass mark in Ge, since it lacked over a fifth of the levels and it often mistook the change from one guest to another: 30 levels were 23% of the gap off on average, and mostly too high. The tests of the method as it's run here weren't blind: the calculation, and our rules for which values count, were refined after results on those cases had been seen, though nothing was fitted to them."}, "values": {"host_band_gap_eV": 0.56, "stable_charges": [2, 1, 0], "transition_levels": [{"charges": "+2/+1", "above_valence_band_eV": 0.32, "below_conduction_band_eV": 0.24}, {"charges": "+1/0", "rests_on": "a hydrogen-like model with r²SCAN's band mass", "above_valence_band_eV": 0.55, "below_conduction_band_eV": 0.01, "kind": "shallow donor"}], "capture_of_a_carrier": {"check_of_the_relaxation_energy": {"method": "r²SCAN+rVV10 in VASP, on its own structures, corrected for each cell's size", "in_the_first_supercell_at_one_k_point_eV": 0.28, "in_100_atoms_with_four_k_points_eV": 0.27}, "charge_before": 1, "captures": "hole", "zero_phonon_line_eV": 0.32, "relaxation_energy_eV": 0.31, "mean_phonon_energy_meV": 46, "huang_rhys_factor": 6.9, "classical_barrier_to_nonradiative_capture_eV": 0.0, "emission_peak_if_radiative_eV": null, "emission_width_at_300_K_eV": null}}}}, "agreement": "The functionals r²SCAN+rVV10, HSE06 and DD-RSH-CAM agree that this defect can turn positive (a donor level), and that it is stable at a charge of +2, +1 and 0. A level counts here however deep it is, and needn't dope the crystal. Of the levels that can be compared, (+2/+1) differs most: r²SCAN+rVV10, HSE06 and DD-RSH-CAM put it 89%, 67% and 57% of the way up their gaps, and differ by 32% of the gap. These results aren't independent: the hybrids start from r²SCAN+rVV10's structures and spins, or from each other's, and try no other charge, and r²SCAN+rVV10 takes HSE06's band edges.", "formation_energy_from_the_elements_in_mid_gap": {"about": "The guest comes from its element at 0 K, and any atom that it replaces returns to its own, so no compound limits their chemical potentials. The Fermi level is in the middle of HSE06's gap, and each method has its own lowest charge there. The elements have r²SCAN's structures and magnetic orders in each method, but for weak moments and moves worth under 0.05 eV, and any change that r²SCAN found in a larger supercell is added in each. Unless it's noted otherwise, the r²SCAN and rev-vdW-DF2 values are VASP's, shifted by our DFT code's difference from it on single points in r²SCAN. The HSE06 value comes from the same code and supercells as its levels, with no dispersion forces. The rev-vdW-DF2 value comes from single points in VASP on r²SCAN's structures and spins, at each charge within 0.5 eV of the lowest in r²SCAN. HSE06's and rev-vdW-DF2's formation energies haven't been checked against measurements. The charge in mid-gap is +2 in r²SCAN+rVV10, +2 in HSE06, +1 in rev-vdW-DF2. HSE06's value rests on elemental Nb, and a hybrid is poorly suited to a metal with partly filled d bands.", "r²SCAN+rVV10": {"program": "VASP, shifted towards our DFT code", "charge": 2, "energy_eV": -0.08}, "HSE06": {"program": "our DFT code", "charge": 2, "energy_eV": -0.26, "by_charge_with_fermi_level_at_valence_band_top_eV": {"+2": -0.59, "+1": -0.37}}, "rev-vdW-DF2": {"program": "VASP, shifted towards our DFT code", "charge": 1, "energy_eV": 0.14}, "agreement": {"on_the_sign": "they disagree", "spread_eV": 0.4, "spread_as_percent_of_the_mean_size": 250}}, "explaining_quantities": {"about": "These are for the first supercell, and the charges that came out stable, except those whose energy is only an estimate. Each functional relaxes from the last one's structure, and stops once it's predicted to gain under 8 meV more (16 in r²SCAN, after its first step), so distances may be a few hundredths of an Å off its own minimum, or still the last one's. One k-point can split bonds that should be equal, by as much as 6% for a soft centre in a narrow gap, and so a splitting of that size doesn't show a real distortion. A guest's move off its site may be false too. Orbitals are Kohn–Sham ones at the supercell's one k-point, which misses the band edges, and count from that functional's own valence-band top with no correction for the cell's charge, so they aren't transition levels. The nearest atoms needn't all be bonded.", "host_band_edges_on_r²SCAN+rVV10's_structure_with_the_mean_potentials_aligned": {"r²SCAN+rVV10": {"valence_band_top_eV": 0.0, "conduction_band_bottom_eV": 0.03}, "HSE06": {"valence_band_top_eV": -0.16, "conduction_band_bottom_eV": 0.11}}, "host_static_permittivity_in_r²SCAN_principal_values": [12.6, 22.2, 22.2], "r²SCAN+rVV10": {"moments_and_shares": "within VASP's atomic spheres", "nearest_atoms_of_the_replaced_atom_Å": {"O": [2.22, 2.22, 2.22, 2.22]}, "by_charge": {"+2": {"nearest_atoms_Å": {"O": [1.97, 1.97, 1.98, 1.98]}, "guest_off_its_site_Å": 0.28, "largest_move_of_a_host_atom_Å": 0.16, "the_cell's_moment_μB": 1, "moment_on_the_guest_μB": 0.53, "highest_filled_orbital": {"eV": -0.46, "percent_on_the_guest": 14}, "lowest_empty_orbital": {"eV": 0.52, "percent_on_the_guest": 40}}, "+1": {"is_settled": false, "nearest_atoms_Å": {"O": [1.97, 1.98, 1.98, 1.99]}, "guest_off_its_site_Å": 0.36, "largest_move_of_a_host_atom_Å": 0.12, "the_cell's_moment_μB": 0, "highest_filled_orbital": {"eV": -0.02, "percent_on_the_guest": 47}, "lowest_empty_orbital": {"eV": 0.9, "percent_on_the_guest": 45}}}}, "HSE06": {"moments_and_shares": "Hirshfeld's and Voronoi's, in our DFT code", "nearest_atoms_of_the_replaced_atom_Å": {"O": [2.21, 2.21, 2.21, 2.21]}, "by_charge": {"+2": {"nearest_atoms_Å": {"O": [1.94, 1.95, 1.95, 1.96]}, "guest_off_its_site_Å": 0.31, "largest_move_of_a_host_atom_Å": 0.16, "the_cell's_moment_μB": 1, "moment_on_the_guest_μB": 0.71, "highest_filled_orbital": {"eV": -0.52, "percent_on_the_guest": 8}, "lowest_empty_orbital": {"eV": 0.88, "percent_on_the_guest": 33}}, "+1": {"nearest_atoms_Å": {"O": [1.96, 1.96, 1.97, 1.97]}, "guest_off_its_site_Å": 0.41, "largest_move_of_a_host_atom_Å": 0.11, "the_cell's_moment_μB": 0, "highest_filled_orbital": {"eV": -0.11, "percent_on_the_guest": 43}, "lowest_empty_orbital": {"eV": 1.38, "percent_on_the_guest": 11}}}}, "DD-RSH-CAM": {"moments_and_shares": "Hirshfeld's and Voronoi's, in our DFT code", "nearest_atoms_of_the_replaced_atom_Å": {"O": [2.2, 2.2, 2.2, 2.2]}, "by_charge": {"+2": {"nearest_atoms_Å": {"O": [1.94, 1.94, 1.95, 1.95]}, "guest_off_its_site_Å": 0.33, "largest_move_of_a_host_atom_Å": 0.16, "the_cell's_moment_μB": 1, "moment_on_the_guest_μB": 0.72, "highest_filled_orbital": {"eV": -0.52, "percent_on_the_guest": 7}, "lowest_empty_orbital": {"eV": 1.09, "percent_on_the_guest": 33}}, "+1": {"nearest_atoms_Å": {"O": [1.95, 1.95, 1.96, 1.96]}, "guest_off_its_site_Å": 0.43, "largest_move_of_a_host_atom_Å": 0.1, "the_cell's_moment_μB": 0, "highest_filled_orbital": {"eV": -0.14, "percent_on_the_guest": 42}, "lowest_empty_orbital": {"eV": 1.64, "percent_on_the_guest": 10}}}}}, "structure": {"host": {"relaxed_in": "r²SCAN+rVV10", "relaxed_by": "our DFT code", "origin_choice": 2, "cell": {"a": 3.795, "c": 4.767}, "sites": [["Sn", "2c", 0.25, 0.25, 0.2403], ["O", "2a", 0.75, 0.25, 0]], "starting_structure": "a measured one from the Crystallography Open Database"}, "defect_in_r²SCAN+rVV10": {"supercell_vectors_Å": [[7.589, -3.795, 4.767], [3.795, 7.589, -4.767], [-3.795, 7.589, 4.767]], "the_16_nearest_atoms_from_the_guest_by_charge_Å": {"+2": [["O", -1.82, 0.04, -0.74], ["O", -0.02, -1.83, -0.74], ["O", 1.84, -0.03, -0.73], ["O", 0.04, 1.84, -0.73], ["Sn", 1.93, 1.93, -2.02], ["Sn", 1.95, -1.93, -2.02], ["Sn", -1.94, 1.95, -2.02], ["Sn", -1.96, -1.95, -2.02], ["Sn", -1.85, -1.8, 2.74], ["Sn", 1.85, 1.84, 2.74], ["Sn", 1.81, -1.86, 2.76], ["Sn", -1.86, 1.84, 2.75], ["Sn", 3.88, 0.0, 0.32], ["Sn", 0.01, -3.89, 0.28], ["Sn", -3.9, 0.03, 0.3], ["Sn", 0.04, 3.91, 0.28]], "+1, not settled": [["O", -1.84, 0.02, -0.71], ["O", 1.85, -0.01, -0.7], ["O", -0.01, -1.85, -0.7], ["O", 0.02, 1.87, -0.68], ["Sn", 1.93, 1.95, -1.94], ["Sn", 1.95, -1.94, -1.95], ["Sn", -1.95, 1.95, -1.95], ["Sn", -1.96, -1.95, -1.96], ["Sn", 1.85, 1.85, 2.76], ["Sn", -1.86, -1.82, 2.79], ["Sn", 1.81, -1.87, 2.79], ["Sn", -1.85, 1.85, 2.77], ["Sn", 3.85, 0.01, 0.4], ["Sn", 0.02, -3.87, 0.36], ["Sn", -3.87, 0.03, 0.39], ["Sn", 0.02, 3.89, 0.37]]}}}, "notes": {"on all the methods": ["Charges from +3 to −3 were calculated, in a supercell of 48 atoms whose images lie 9.7 Å apart. There, at one mean-value k-point, away from Γ, VASP relaxed 33 defect structures with PBEsol, and then, with r²SCAN+rVV10, the best at each charge that the defect held. A relaxation stops, often at its first step in the second functional, once it is predicted to gain under 4 meV more in the first or 8 meV in the second (16 after its first step), and that gain is counted. One that runs out of steps may have up to 50 meV left. The size correction (after Kumagai and Oba) uses a static permittivity of 13 to 22 by axis. That permittivity may not be converged. Of the structures in PBEsol, 8 began from random distortions, at charges of +2 and +1. Where PBEsol left other forms near the best there, the lowest few were relaxed in r²SCAN+rVV10 too. Last, one in PBEsol began from the best structure of a nearby charge. That stage found no clearly lower state that is counted.", "With so narrow a gap in r²SCAN the bands are far from parabolic, so the band mass is rough, and so is a shallow level's depth.", "Only the nearest neighbours are listed, so longer bonds may be left out.", "Every value leaves out spin–orbit coupling.", "The host was relaxed with its symmetry kept. On a coarser k-mesh that both codes took, VASP's gap with the supercell's PAW files differs from our DFT code's in HSE06 by +0.017 eV (+6.2%), and in DD-RSH-CAM by +0.030 eV (+8.4%).", "DD-RSH-CAM's share of exact exchange comes from the electronic permittivity in r²SCAN, and wasn't made self-consistent. Fitted to the screening in the random-phase approximation on r²SCAN's bands, its inverse range is 1.30 Å⁻¹.", "The search can still miss a lower structure. In 91 settled defects of a random sample, twelve further random starting structures at each charge that they held lowered the least energy at some Fermi level by over 0.1 eV in 11, in r²SCAN's first supercell. The median of those falls was 0.4 eV (17% of the gap), and the largest 1.9 eV. Counting unstable charges too, 27 of 424 states fell by over 0.1 eV. This record's values include no such further random structures.", "To scale any error here, 0.1 eV is 37% of this crystal's gap in HSE06. The tests and other runs of ours that the methods' notes cite mostly used earlier builds of the programs."], "on r²SCAN+rVV10": ["Aligned by the mean electrostatic potential, HSE06's valence-band top lies 0.16 eV below r²SCAN+rVV10's, and its conduction-band bottom 0.08 eV above r²SCAN+rVV10's, whose gap is 0.03 eV with the supercell's settings. Since its bands meet or nearly do, r²SCAN+rVV10's edges needn't be the same states as HSE06's, so whatever rests on them is rough. Unless it is said below, a deep level stays put while those edges move, so its depth changes by that edge's shift.", "With r²SCAN+rVV10, VASP also relaxed the states that are stable or nearly so in a larger supercell, of 100 atoms whose images lie 12.3 Å apart, and corrected them likewise. That changed their energies by +0.06 eV at +2 and +0.11 eV at +1. In that cell they and the perfect crystal were last relaxed with four k-points in place of one, which by itself changed their energies by up to 0.02 eV. The results include those changes, while the structures are the first cell's. Any other charge takes the change of the nearest one that was repeated. Counting from the valence-band top, the first cell alone gave (+2/+1) at 0.19 eV; (+1/0) shallow, about 0.011 eV from the conduction-band bottom by a hydrogen-like model.", "The level (+1/0) is shallow: no deeper state of its electron was found by a search that began in PBEsol, and a hydrogen-like model with a calculated band mass of 0.28 free-electron masses binds it by roughly 0.011 eV.", "At a charge of +2, with one unpaired electron and 73% of the atoms' spin on one Nb, it has 4 O at 1.97 Å, where Sn had 4 O at 2.22 Å, and lies 0.3 Å off the site. At a charge of +1, it has 4 O at 1.98 Å, where Sn had 4 O at 2.22 Å, and lies 0.4 Å off the site.", "These energies put the crystal 40 meV per atom above its competing phases of other formulas, so it is taken as level with them, which narrows the chemical potentials' range or fixes them.", "Where Nb has a partly filled d or f shell, its levels are less sure, since r²SCAN misplaces such a shell. The spin isn't settled, since in the first supercell, with two unpaired electrons the charge of +1 lies only about 0.14 eV higher than with none. That near the valence-band top, and at so high a charge, (+2/+1) may not lie in the gap at all, given the error of the correction for the cell's size.", "These numbers aren't settled, and are only for information. With the Fermi level at the valence-band top, the formation energy came out at 3.73 eV at a charge of +3.", "With the Fermi level at the valence-band top, the formation energy is 4.80 eV at a charge of −1, 5.50 eV at −2 and 6.45 eV at −3. By these runs those charges are never stable, and in a larger cell the defect may not keep them.", "O₂ is taken as no richer than at 1000 K and 1 bar, and all else is at 0 K.", "The chemical potentials rest on energies at 0 K in r²SCAN+rVV10, by our DFT code, of the elements, the host and any competing phases, each relaxed within its symmetry and searched for lower magnetic states in small cells. Those phases were picked from lists of known and predicted crystals by earlier calculations and learned potentials' estimates, so one may have been missed. Unmeasured cells that seem to be only the host with a little of the guest weren't counted."], "on HSE06": ["Our DFT code then relaxed the perfect cell and nine of the defect's structures in HSE06, on the same lattice but without dispersion forces. The perfect cell's atoms moved by up to 0.02 Å, which gained 0.05 eV, and the defect's structures were given the same moves beforehand. The valence-band top and the gap of 0.33 eV are HSE06's by our DFT code for the crystal's own cell, whose atoms were relaxed likewise, but on a k-mesh and with its symmetry kept. That widened the gap by 0.06 eV.", "At each structure's end our DFT code searched for a lower electronic state, with the net spin free. The atoms were held in that search, so it can miss a state that is lower only once they have moved. For the states that count it found none more than 0.03 eV lower.", "With r²SCAN+rVV10, VASP also relaxed the states that are stable or nearly so in a larger supercell, of 100 atoms whose images lie 12.3 Å apart, and corrected them likewise. That changed their energies by +0.06 eV at +2 and +0.11 eV at +1. In that cell they and the perfect crystal were last relaxed with four k-points in place of one, which by itself changed their energies by up to 0.02 eV. HSE06 wasn't run in that cell, and its energies at those charges are given the same changes. Any other charge takes the change of the nearest one that was repeated.", "As the Fermi level rises through the gap, the defect's charge goes from +2 to +1, then 0. (+2/+1) lies 0.22 eV above the valence-band top and 0.11 eV below the conduction-band bottom. (+1/0) is shallow: no deeper state of its electron was found, and a hydrogen-like model with a calculated band mass of 0.28 free-electron masses binds it by roughly 0.011 eV. No negative state was found to be stable in the gap.", "Counting from the valence-band top, the study from r²SCAN+rVV10's energies, in HSE06's gap of 0.27 eV on r²SCAN's structure, has (+2/+1) at 0.24 eV; (+1/0) shallow, about 0.011 eV from the conduction-band bottom by a hydrogen-like model.", "At a charge of +2, with one unpaired electron and 70% of the atoms' spin on one Nb, it has 4 O at 1.95 Å, where Sn had 4 O at 2.21 Å, and lies 0.3 Å off the site. At a charge of +1, it has 4 O at 1.96 Å, where Sn had 4 O at 2.21 Å, and lies 0.4 Å off the site.", "The defect's own relaxation in HSE06 gained 0.03 eV at +3, 0.02 eV at +2, 0.02 eV at +1, 0.01 eV at 0, 0.03 eV at −1, 0.04 eV at −2 and 0.04 eV at −3.", "Where Nb has a partly filled d or f shell, its levels are less sure, since its starting structures and spins come from semilocal functionals, and a hybrid too can misplace such a shell. That near the valence-band top, and at so high a charge, (+2/+1) may not lie in the gap at all, given the error of the correction for the cell's size.", "A shallow level's depth isn't the hybrid's own, since the model takes the mass and permittivity that the study in r²SCAN used."], "on DD-RSH-CAM": ["Our DFT code then relaxed the perfect cell and nine of the defect's structures in DD-RSH-CAM, on the same lattice but without dispersion forces. The perfect cell's atoms moved by up to 0.03 Å, which gained 0.26 eV, and the defect's structures were given the same moves beforehand. The valence-band top and the gap of 0.56 eV are DD-RSH-CAM's by our DFT code for the crystal's own cell, whose atoms were relaxed likewise, but on a k-mesh and with its symmetry kept. That widened the gap by 0.20 eV. DD-RSH-CAM's share of exact exchange falls from 100% at short range to 13% at long range, which is the inverse of the crystal's electronic permittivity, and is half way between at 0.4 Å.", "At each structure's end our DFT code searched for a lower electronic state, with the net spin free. The atoms were held in that search, so it can miss a state that is lower only once they have moved. For the states that count it found none more than 0.03 eV lower.", "With r²SCAN+rVV10, VASP also relaxed the states that are stable or nearly so in a larger supercell, of 100 atoms whose images lie 12.3 Å apart, and corrected them likewise. That changed their energies by +0.06 eV at +2 and +0.11 eV at +1. In that cell they and the perfect crystal were last relaxed with four k-points in place of one, which by itself changed their energies by up to 0.02 eV. DD-RSH-CAM wasn't run in that cell, and its energies at those charges are given the same changes. Any other charge takes the change of the nearest one that was repeated.", "As the Fermi level rises through the gap, the defect's charge goes from +2 to +1, then 0. (+2/+1) lies 0.32 eV above the valence-band top and 0.24 eV below the conduction-band bottom. (+1/0) is shallow: no deeper state of its electron was found, and a hydrogen-like model with a calculated band mass of 0.28 free-electron masses binds it by roughly 0.011 eV. No negative state was found to be stable in the gap.", "Counting from the valence-band top, the study from r²SCAN+rVV10's energies, in HSE06's gap of 0.3 eV, has (+2/+1) at 0.24 eV; (+1/0) shallow, about 0.011 eV from the conduction-band bottom by a hydrogen-like model. That puts (+2/+1) 0.03 eV below HSE06's conduction-band bottom.", "At a charge of +2, with one unpaired electron and 72% of the atoms' spin on one Nb, it has 4 O at 1.94 Å, where Sn had 4 O at 2.20 Å, and lies 0.3 Å off the site. At a charge of +1, it has 4 O at 1.95 Å, where Sn had 4 O at 2.20 Å, and lies 0.4 Å off the site.", "The defect's own relaxation in DD-RSH-CAM gained 0.04 eV at +3, 0.02 eV at +2, 0.03 eV at +1, 0.02 eV at 0, 0.04 eV at −1, 0.08 eV at −2 and 0.08 eV at −3.", "At a charge of +1 the defect can capture a hole from the valence-band top, which frees 0.32 eV. The atoms then move, by 1.9 amu^½ Å in mass-weighted distance, and give 0.31 eV to phonons, so the emission peaks at 0.00 eV. Of that relaxation, 0.18 eV is the correction for the cell's size, mostly for the ions' polarisation beyond it. The motion and its forces are only those within the cell. By the forces that set off that motion, the phonons' mean energy is 46 meV, and so the Huang–Rhys factor is 6.9. That makes the band 0.28 eV wide at half its height in the cold, and 0.34 eV at 300 K. The two states' parabolas cross 0.00 eV up, which is the classical barrier to capture without light. Any error in DD-RSH-CAM's gap passes into these energies. Stiff modes rule the phonons' mean energy, so the Huang–Rhys factor is a lower bound. This isn't the light of a transition within Nb's own d or f shells, which wasn't calculated. By these energies so much of what the capture frees goes to phonons that it would hardly give light, so its peak and width are only for information. This hybrid's light, as it's calculated here, wasn't checked against measurement.", "Where Nb has a partly filled d or f shell, its levels are less sure, since its starting structures and spins come from semilocal functionals, and a hybrid too can misplace such a shell.", "A shallow level's depth isn't the hybrid's own, since the model takes the mass and permittivity that the study in r²SCAN used. In our tests on oxides of Zn, Cd or main-group metals, DD-RSH-CAM's gap was usually wider than the measured one, in nine of them by 0.7 eV on average. So this gap may be too wide, and levels may lie nearer one edge or both than is given."]}, "run_times": ["HSE06 single point, with a search for lower states, in our DFT code (48 atoms): 163 s on 8 vCPUs (AMD EPYC).", "HSE06 relaxation, with a search for lower states, in our DFT code, 10 runs (48 atoms): 127 to 2,192 s each on 8 vCPUs (AMD EPYC, Intel Xeon).", "HSE06 band edges of the host in our DFT code (4 atoms): 5 s on 16 vCPUs (AMD EPYC).", "HSE06 relaxation of the host's own cell in our DFT code (4 atoms): 30 s on 8 vCPUs (Intel Xeon).", "HSE06 band edges of the host in our DFT code (4 atoms): 15 s on 8 vCPUs (AMD EPYC).", "DD-RSH-CAM single point, with a search for lower states, in our DFT code, 2 runs (48 atoms): 249 to 544 s each on 8 vCPUs (AMD EPYC, Intel Xeon).", "DD-RSH-CAM relaxation, with a search for lower states, in our DFT code, 10 runs (48 atoms): 233 to 3,847 s each on 8 vCPUs (AMD EPYC, Intel Xeon).", "DD-RSH-CAM band edges of the host in our DFT code (4 atoms): 12 s on 16 vCPUs (AMD EPYC).", "DD-RSH-CAM relaxation of the host's own cell in our DFT code (4 atoms): 20 s on 8 vCPUs (AMD EPYC).", "DD-RSH-CAM band edges of the host in our DFT code (4 atoms): 45 s on 8 vCPUs (Intel Xeon).", "HSE06 single point of a reference in our DFT code, 2 runs (1 to 2 atoms): 20 to 22 s each on 8 vCPUs (AMD EPYC).", "r²SCAN+rVV10 single point, with a search for lower states, in our DFT code, 3 runs (48 atoms): 29 to 76 s each on 8 vCPUs (AMD EPYC, Intel Xeon).", "r²SCAN+rVV10 single point of a reference in our DFT code, 2 runs (1 to 2 atoms): 4 to 10 s each on 8 vCPUs (AMD EPYC, Intel Xeon)."]}